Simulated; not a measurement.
{"material": "amorphous Si₅₉Al₂₄Ba₁₇ oxide", "nominal_atomic_percent": {"Al": 8.86, "Ba": 6.27, "O": 63.1, "Si": 21.77}, "how_its_cells_were_made": "The learned potential PET-MAD-S 1.6 cooled 6 melts of about 100 atoms (starting temperature 4200 to 4400 K) at 93 to 97 K/ps, with its pressure corrected to DFT's, to 45% of their starting temperature, and then to 300 K in a few ps. VASP, in r²SCAN+rVV10 without spin, then relaxed each glass's atoms and volume at 0 K. Springs kept the hot anions from pairing. So fast a quench leaves more disorder than a real glass has, and the composition may really crystallise or unmix.", "cell": "Number 5 of 6. One cell's values scatter about the glass's.", "atoms_in_the_cell": {"Al": 8, "Ba": 6, "O": 62, "Si": 22}, "structure": {"method": "A learned potential's quench, last relaxed in r²SCAN+rVV10 by our DFT code.", "cubic_cell_side_angstrom": 11.398, "positions_angstrom": {"Al": [[10.6, 4.53, 0.67], [8.73, 2.14, 9.53], [4.32, 4.85, 4.53], [2.23, 8.97, 10.51], [3.06, 8.88, 4.48], [6.56, 11.19, 2.6], [9.93, 7.15, 2.43], [6.01, 6.99, 11.1]], "Ba": [[5.44, 3.49, 11.3], [9.86, 7.86, 9.51], [6.73, 4.31, 7.25], [1.89, 6.22, 1.81], [7.87, 3.98, 3.41], [1.04, 0.51, 5.4]], "O": [[2.38, 2.24, 10.88], [3.16, 11.02, 6.86], [3.0, 0.46, 1.45], [0.68, 2.59, 3.58], [10.07, 3.15, 1.69], [4.69, 5.67, 3.04], [11.21, 7.69, 3.51], [2.07, 9.69, 8.91], [0.4, 9.91, 2.2], [5.78, 1.38, 3.05], [0.59, 1.4, 1.31], [9.48, 0.63, 5.71], [8.15, 6.09, 8.88], [8.39, 1.93, 7.82], [3.33, 7.89, 5.86], [9.76, 5.3, 10.77], [0.78, 4.26, 11.38], [8.48, 6.89, 3.33], [3.96, 10.35, 4.54], [5.05, 0.6, 11.34], [7.23, 5.73, 0.0], [5.58, 2.18, 9.28], [10.01, 1.02, 3.2], [7.73, 11.05, 3.93], [5.16, 10.33, 2.0], [10.91, 2.28, 6.97], [8.39, 10.07, 10.21], [7.89, 3.66, 9.92], [7.59, 8.17, 5.63], [6.03, 7.87, 3.62], [10.28, 10.09, 4.33], [10.74, 5.72, 1.89], [5.09, 7.27, 1.12], [1.17, 3.28, 8.8], [3.47, 9.77, 11.39], [5.56, 7.43, 7.24], [10.18, 10.89, 0.37], [5.13, 0.97, 5.67], [10.49, 1.93, 9.56], [7.54, 9.02, 8.07], [3.42, 7.95, 3.04], [3.58, 0.47, 9.24], [8.22, 1.19, 10.85], [4.99, 6.03, 10.03], [2.56, 7.22, 10.6], [8.73, 3.21, 5.58], [6.03, 10.88, 9.17], [2.97, 4.66, 10.08], [3.2, 1.85, 4.15], [4.32, 5.42, 6.16], [2.6, 4.44, 4.11], [7.7, 10.92, 1.32], [9.9, 8.35, 1.11], [1.16, 0.69, 8.15], [5.68, 9.94, 6.52], [2.63, 3.04, 1.88], [1.4, 9.49, 4.58], [6.38, 8.48, 10.37], [3.19, 6.6, 8.16], [0.58, 9.02, 11.11], [5.29, 3.38, 4.59], [6.89, 5.68, 4.97]], "Si": [[6.58, 8.63, 6.81], [2.27, 3.03, 3.48], [3.43, 6.19, 9.7], [9.25, 11.36, 4.24], [4.53, 10.88, 5.92], [4.07, 6.87, 6.82], [9.3, 2.06, 6.5], [0.11, 9.24, 3.66], [8.6, 11.16, 0.05], [6.99, 9.64, 9.49], [4.2, 10.88, 0.86], [2.51, 11.11, 8.37], [0.2, 2.02, 8.43], [4.89, 1.84, 4.31], [10.96, 9.56, 0.85], [1.74, 3.63, 10.27], [2.15, 1.71, 0.99], [4.86, 7.25, 2.68], [10.98, 2.03, 2.4], [5.12, 0.72, 9.7], [8.24, 5.21, 10.21], [7.28, 7.13, 4.39]]}}, "density": {"method": "The volume that VASP's r²SCAN+rVV10 gave after the learned potential's quench.", "known_error": "It was 4% from the measured density (root mean square) in 45 oxide glasses and dense films.", "g_per_cm3": 2.97}, "thermal_conductivity": {"method": "Calculated by the harmonic theory of Allen and Feldman, in r²SCAN+rVV10 without spin, by our plane-wave PAW DFT code. That relaxed the cell's atoms again at its volume, to 0.003 eV/Å, and found its force constants by perturbation theory, at 500 eV and Γ. They were interpolated to 4×4×4 wavevectors, with the long-ranged forces of the Born charges. A mode's diffusivity sums its couplings to the others by the heat flux, and we gave that sum's delta function a Gaussian's standard deviation of 1.4 meV, which is four spacings of the lower half of the modes. The modes have Bose–Einstein statistics, and the structure is frozen at every temperature. Anharmonicity, the long free paths of sound waves, any electrons' heat and a film's interfaces are left out.", "known_error": "It usually reads low, and it failed its check on films. For about 55 bulk oxide glasses at room temperature, it gave a median 0.8 of the measured value, and 0.65 to 1.1 for eight in ten. About a quarter of those were measured as diffusivities, which we multiplied by our own heat capacities. For 19 oxide and nitride films the median was 0.8 too, but that range was 0.5 to 1.6, and it predicted the changes between one laboratory's films no better than assuming none. In–Zn and In–Ga–Zn oxides read 0.45 to 0.75, and no oxide of Hf or Zr could be checked. Other temperatures are nearly unchecked, and the cold values can be much lower still, as Si₃N₄'s was at 100 K.", "at_300_k_w_per_m_k": 0.818, "along_x_y_and_z_at_300_k_w_per_m_k": [0.818, 0.785, 0.85], "by_temperature_w_per_m_k": {"100 K": 0.425, "150 K": 0.579, "200 K": 0.685, "250 K": 0.761, "300 K": 0.818, "400 K": 0.894, "500 K": 0.941, "600 K": 0.972}}, "dielectric_response": {"method": "Perturbation theory in r²SCAN+rVV10 by our DFT code, on a shifted 2×2×2 mesh, with the ions' part from the harmonic modes at Γ. One soft mode can dominate that part in a cell.", "known_error": "These weren't themselves checked against measurements. In 356 oxide cells both constants were a median 2% above those of a method in VASP, whose static constant erred by about 25% against measured oxides. That one was 1.6 to 1.8 times too high for five of nine films with much La or Zr, and only 0.4 to 0.6 of the four highest measured constants, those of Nb₂O₅, SrTa₂O₆, LaLuO₃ and a bismuth borate.", "electronic_dielectric_constant": 2.4, "static_dielectric_constant": 6.62, "mean_born_charges_e": {"Al": 2.68, "Ba": 2.56, "O": -1.7, "Si": 3.11}}, "run_times": ["r²SCAN+rVV10 relaxation, perturbation theory with a field and Allen–Feldman sums in our DFT code (98 atoms): 322 s on 16 vCPUs (AMD EPYC)."]}